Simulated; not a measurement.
{"material": "amorphous Si₅₅Zr₂₅Ti₂₀ oxide", "nominal_atomic_percent": {"O": 66.67, "Si": 18.33, "Ti": 6.67, "Zr": 8.33}, "how_its_cells_were_made": "The learned potential PET-MAD-S 1.6 cooled 6 melts of about 100 atoms (starting temperature 3800 to 4300 K) at 84 to 94 K/ps, with its pressure corrected to DFT's, to 45% of their starting temperature, and then to 300 K in a few ps. VASP, in r²SCAN+rVV10 without spin, then relaxed each glass's atoms and volume at 0 K. Springs kept the hot anions from pairing. So fast a quench leaves more disorder than a real glass has, and the composition may really crystallise or unmix.", "cell": "Number 3 of 6. One cell's values scatter about the glass's.", "atoms_in_the_cell": {"O": 68, "Si": 19, "Ti": 7, "Zr": 8}, "structure": {"method": "A learned potential's quench, last relaxed in r²SCAN+rVV10 by our DFT code.", "cubic_cell_side_angstrom": 11.16, "positions_angstrom": {"O": [[1.31, 5.52, 6.53], [5.04, 3.35, 0.38], [3.53, 9.81, 10.38], [9.34, 8.46, 4.01], [3.03, 4.48, 1.79], [7.29, 4.67, 10.67], [7.66, 0.87, 2.75], [3.65, 7.93, 1.17], [9.48, 9.78, 6.37], [5.72, 11.1, 9.48], [1.5, 1.54, 8.93], [7.79, 0.32, 7.35], [0.62, 8.97, 5.62], [10.13, 7.4, 7.73], [3.97, 3.48, 6.06], [3.71, 5.58, 7.63], [1.05, 0.12, 0.5], [7.61, 7.94, 6.06], [0.58, 8.54, 1.9], [5.45, 1.41, 6.97], [6.0, 8.33, 11.12], [2.52, 8.03, 3.91], [10.33, 0.8, 2.19], [7.72, 2.82, 8.88], [4.89, 9.12, 7.91], [9.14, 2.41, 6.85], [9.9, 0.9, 10.74], [0.09, 3.71, 5.08], [6.84, 4.15, 2.03], [9.85, 9.45, 0.18], [7.47, 10.16, 4.71], [2.43, 4.79, 4.29], [7.24, 6.99, 3.47], [3.65, 1.14, 10.44], [2.52, 3.31, 10.74], [1.98, 10.15, 8.08], [7.68, 8.1, 8.83], [10.34, 10.23, 8.81], [4.72, 3.57, 3.55], [5.3, 5.92, 0.57], [0.27, 2.73, 0.72], [7.15, 2.81, 5.23], [2.0, 7.59, 7.92], [9.41, 7.09, 10.24], [0.21, 6.18, 4.24], [2.81, 1.1, 6.67], [1.04, 8.37, 10.53], [3.04, 10.44, 2.33], [9.82, 4.09, 9.96], [8.32, 5.49, 8.41], [5.48, 5.78, 5.7], [0.31, 5.94, 0.66], [8.94, 2.94, 3.21], [3.75, 2.79, 8.45], [8.0, 10.29, 10.04], [7.61, 9.26, 2.07], [0.21, 0.49, 6.86], [5.13, 11.13, 0.98], [6.05, 4.01, 7.45], [3.33, 1.86, 1.79], [5.21, 0.78, 3.33], [3.93, 7.29, 9.8], [9.08, 7.34, 1.51], [9.54, 0.97, 4.71], [5.28, 9.16, 3.48], [4.42, 6.19, 3.24], [8.49, 5.29, 5.36], [1.44, 5.19, 9.11]], "Si": [[9.63, 10.58, 10.19], [4.02, 2.15, 6.97], [9.18, 1.33, 3.15], [8.29, 4.22, 9.47], [4.72, 7.33, 0.05], [11.01, 1.2, 0.75], [3.66, 4.75, 3.28], [3.51, 3.22, 0.92], [4.08, 0.49, 2.17], [8.5, 9.08, 5.34], [6.15, 4.54, 0.63], [2.83, 2.19, 9.59], [8.9, 6.98, 8.67], [1.03, 5.02, 5.03], [4.78, 4.74, 6.74], [8.32, 7.95, 2.77], [2.12, 5.92, 7.86], [4.61, 11.04, 10.59], [1.63, 0.53, 7.63]], "Ti": [[6.53, 10.41, 3.19], [3.4, 8.71, 8.74], [10.91, 7.62, 0.38], [7.11, 6.38, 5.19], [7.02, 2.43, 7.22], [9.55, 0.61, 6.55], [4.01, 7.92, 3.02]], "Zr": [[9.3, 3.49, 5.14], [0.55, 8.06, 3.93], [0.44, 4.36, 10.69], [1.97, 9.58, 0.77], [0.21, 8.96, 7.52], [7.99, 8.44, 11.06], [6.79, 9.99, 8.3], [6.48, 2.69, 3.36]]}}, "density": {"method": "The volume that VASP's r²SCAN+rVV10 gave after the learned potential's quench.", "known_error": "It was 4% from the measured density (root mean square) in 45 oxide glasses and dense films.", "g_per_cm3": 3.21}, "thermal_conductivity": {"method": "Calculated by the harmonic theory of Allen and Feldman, in r²SCAN+rVV10 without spin, by our plane-wave PAW DFT code. That relaxed the cell's atoms again at its volume, to 0.003 eV/Å, and found its force constants by perturbation theory, at 500 eV and Γ. They were interpolated to 4×4×4 wavevectors, with the long-ranged forces of the Born charges. A mode's diffusivity sums its couplings to the others by the heat flux, and we gave that sum's delta function a Gaussian's standard deviation of 1.3 meV, which is four spacings of the lower half of the modes. The modes have Bose–Einstein statistics, and the structure is frozen at every temperature. Anharmonicity, the long free paths of sound waves, any electrons' heat and a film's interfaces are left out.", "known_error": "It usually reads low, and it failed its check on films. For about 55 bulk oxide glasses at room temperature, it gave a median 0.8 of the measured value, and 0.65 to 1.1 for eight in ten. About a quarter of those were measured as diffusivities, which we multiplied by our own heat capacities. For 19 oxide and nitride films the median was 0.8 too, but that range was 0.5 to 1.6, and it predicted the changes between one laboratory's films no better than assuming none. In–Zn and In–Ga–Zn oxides read 0.45 to 0.75, and no oxide of Hf or Zr could be checked. Other temperatures are nearly unchecked, and the cold values can be much lower still, as Si₃N₄'s was at 100 K.", "at_300_k_w_per_m_k": 0.793, "along_x_y_and_z_at_300_k_w_per_m_k": [0.84, 0.774, 0.763], "by_temperature_w_per_m_k": {"100 K": 0.407, "150 K": 0.556, "200 K": 0.66, "250 K": 0.735, "300 K": 0.793, "400 K": 0.872, "500 K": 0.922, "600 K": 0.954}}, "dielectric_response": {"method": "Perturbation theory in r²SCAN+rVV10 by our DFT code, on a shifted 2×2×2 mesh, with the ions' part from the harmonic modes at Γ. One soft mode can dominate that part in a cell.", "known_error": "These weren't themselves checked against measurements. In 356 oxide cells both constants were a median 2% above those of a method in VASP, whose static constant erred by about 25% against measured oxides. That one was 1.6 to 1.8 times too high for five of nine films with much La or Zr, and only 0.4 to 0.6 of the four highest measured constants, those of Nb₂O₅, SrTa₂O₆, LaLuO₃ and a bismuth borate.", "electronic_dielectric_constant": 3.14, "static_dielectric_constant": 8.73, "mean_born_charges_e": {"O": -2.0, "Si": 3.56, "Ti": 4.35, "Zr": 4.76}}, "run_times": ["r²SCAN+rVV10 relaxation, perturbation theory with a field and Allen–Feldman sums in our DFT code (102 atoms): 381 s on 16 vCPUs (AMD EPYC)."]}